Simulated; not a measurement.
{"formula": "BaAg2O4", "space_group": "I4_1/a", "property": "large polarons", "method": {"name": "r²SCAN, by Fröhlich's model and Feynman's solution of it, from the band masses, the Born charges and the vibrations at Γ", "program": "dft", "known_error": "In our tests on six simple semiconductors and halides, the electrons' coupling lay within 20% of the value that follows from measurements in five (listed by Devreese, arXiv:cond-mat/0004497) and was half of it in CuCl (whose measured phonon we took from memory), and holes, edges of d or f bands and compounds of Pb, Bi or Po weren't tested."}, "notes": ["Masses are in electron masses, at the polar phonons' energy from each band edge, and α is the Fröhlich coupling. The model leaves out short-range forces, which can trap a carrier whatever its α.", "Here k is in the reciprocal vectors of the cell that is given.", "The remaining notes are on the crystal's structure and ground state.", "In our tests on oxides and fluorides of Cu or Ag that is beyond divalent, the gap in r²SCAN was typically 45 to 65% narrower than HSE06's, which may itself be too wide."], "caution": "Some of these results are doubtful; see the notes after them.", "structure": {"origin_choice": 2, "cell": {"a": 6.41, "c": 10.29}, "sites": [["Ag", "8c", 0, 0, 0], ["Ba", "4b", 0, 0.25, 0.625], ["O", "16f", 0.1413, 0.0159, 0.8267]], "relaxed_in": "r²SCAN", "starting_structure": "a calculated one from the Open Quantum Materials Database"}, "values": {"electron_frohlich_coupling": 2.41, "electron_polaron_binding_meV": 86, "electron_polaron_mass_m_e": 9.9, "hole_frohlich_coupling": null, "hole_polaron_binding_meV": null, "hole_polaron_mass_m_e": null, "mean_longitudinal_polar_phonon_meV": 35}, "ground_state": {"method": "r²SCAN", "program": "dft", "energy_above_hull_meV_per_atom": 0, "magnetic_order": "none"}, "notes_on_the_results": {"notes": ["ε∞ is 7.00 and ε₀ is 11.3, and 1/ε∞ − 1/ε₀, as a mean over directions, is 0.0562. The longitudinal polar modes that screen most lie between 15 and 78 meV. One mean stands for them only roughly.", "Electrons, at a point near k = (0, 0, 0.53): the conductivity mass is 6.0, and α uses ⟨√m⟩² = 3.9. Summed over the polar modes, α is 2.41, and with a mean phonon of 35 meV the length √(ħ/2mω) is 5.3 Å. The polaron is bound by 86.4 meV, and its mass is 9.9. By direction and band, the masses run from about 2.0 to 6.2 or more, so one mass stands for them only roughly. So heavy a carrier, with so short a length, may really be a small polaron, which this model doesn't describe.", "Holes, at a point near k = (0.42, 0.34, 0): the conductivity mass is 3.9, and α uses ⟨√m⟩² = 2.9. Summed over the polar modes, α is 2.07, and with a mean phonon of 35 meV the length √(ħ/2mω) is 6.1 Å. The polaron is bound by 74.0 meV, and its mass is 6.0. Many carriers would lie further from the edge than the band was followed, so the conductivity mass and the polaron's mass are rough. None of these numbers for the holes counts as a value, since in r²SCAN another valley at the zone-boundary point k = (0.5, 0, 0.5), or a flat stretch of the band, lies within 0.05 eV of their edge, and the model leaves that out.", "Each band within 0.12 eV of an edge is calculated out to 0.4 Å⁻¹ from it, and interpolated smoothly between the calculated directions. The conductivity mass is from the carriers' mean squared speed in those bands, by Boltzmann's weights. Their kT is set to two fifths of the phonons' energy, so that a parabolic band's current would be carried at that energy.", "For the coupling and the range of masses, a band is taken as a parabola in each direction, which understates α and the polaron's mass where it flattens further out. Where it doesn't reach the phonons' energy, the parabola is fitted where it comes nearest to that, and is rough. In the coupling, a split-off band counts by its Boltzmann factor at 300 K, or is left out if it's over 0.04 eV away and flat in some direction. A polaron's mass is the conductivity mass times the factor that Feynman's whole solution gives for the ellipsoid that best fits its band.", "With so narrow a calculated gap, ε∞ and a light band's mass can be far off, and the polarons' values with them."]}, "run_times": {"this_property": ["r²SCAN DFPT Γ-point phonons, permittivity and Born charges with their ground state (14 atoms, 5×5×5 k-mesh, further k-points of its own for the field's response): 41 s on 16 vCPUs (AMD EPYC).", "r²SCAN single point with band energies, 2 runs (14 atoms, 4×4×4 k-mesh): 12 s (bands at 98 k-points) and 14 s (bands at 197 k-points) on 16 vCPUs (AMD EPYC).", "r²SCAN single point with band energies, 4 runs (14 atoms, 4×4×4 k-mesh): from 6 s (bands at 7 k-points) to 10 s (bands at 10 k-points) on 4 vCPUs (AMD EPYC), summing to 33 s.", "Together these used 20 vCPU-minutes."]}}